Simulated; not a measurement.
{"formula": "Mn3Pt4Cu", "space_group": "Pmmm", "property": "relaxed structure and formation energy", "method": {"name": "r²SCAN", "program": "our DFT code", "known_error": "On magnetic metals in our tests, it missed measured formation enthalpies by 0.08 eV per atom and volumes by 2% on average. Its competing phases and elements may have used any of our builds. Put on one zero, their energies agreed within 0.13 meV per atom in nine of ten, but about one magnetic run in fifty ended in another state."}, "notes": ["A learned potential took the relaxation's first steps, and DFT finished it. No distortion of lower symmetry was looked for, except any that an order of spins or orbitals brings, so the crystal may be unstable against one.", "The values with spin–orbit coupling rest on a further run, with no atom moved and the spins started along c. All the others leave it out. In our tests on six compounds, our DFT code and VASP differed by 0.01 eV per atom on average in the coupling's effect on the formation energy.", "The hull is built from a list of measured and predicted phases of these elements, in the same method. Most of those were relaxed by a learned potential and then loosely by DFT, which in a few left the potential's cell as it was.", "In our tests the cohesive energies of 22 transition metals missed by 0.4 eV per atom on average, and a compound carries its elements' errors in proportion.", "The states at the Fermi level are averaged over about 0.1 eV.", "A label such as Mn1 counts that element's sites, in the structure's order.", "The formation energy is relative to antiferromagnetic δ-Mn (lower in r²SCAN than its usual form), fcc Pt and fcc Cu.", "Our list of phases has no other structure of this formula, so none was compared.", "r²SCAN can give a metal moments that are too large, or that the real one lacks, and can choose the wrong order.", "r²SCAN's large moments on Mn made several metals' volumes over 5% too large in our tests."], "structure": {"cell": {"a": 3.662, "b": 3.965, "c": 7.934}, "sites": [["Mn", "1a", 0, 0, 0], ["Mn", "2r", 0, 0.5, 0.2551], ["Pt", "1f", 0.5, 0.5, 0], ["Pt", "1h", 0.5, 0.5, 0.5], ["Pt", "2s", 0.5, 0, 0.2509], ["Cu", "1c", 0, 0, 0.5]], "relaxed_in": "r²SCAN", "before_relaxation": {"source": "a calculated one from the Alexandria database", "space_group": "Pmmm", "cell": {"a": 3.564, "b": 4.065, "c": 8.146}, "sites": [["Mn", "1a", 0, 0, 0], ["Mn", "2r", 0, 0.5, 0.2576], ["Pt", "1f", 0.5, 0.5, 0], ["Pt", "1h", 0.5, 0.5, 0.5], ["Pt", "2s", 0.5, 0, 0.2516], ["Cu", "1c", 0, 0, 0.5]]}}, "values": {"formation_energy_eV_per_atom": -0.635, "energy_above_hull_meV_per_atom": 0, "cohesive_energy_eV_per_atom": 5.17, "band_gap_eV": 0.0, "states_at_fermi_level_per_eV_per_atom": 0.23, "unenhanced_sommerfeld_coefficient_mJ_per_K2_per_mol_of_atoms": 0.55, "density_g_per_cm3": 14.54, "volume_Å3_per_atom": 14.4, "magnetic_order": "ferrimagnetic", "kind_of_order_is_decided_in_this_method": true, "net_moment_μB_per_formula_unit": 4.55, "formation_energy_with_spin_orbit_eV_per_atom": -0.612, "band_gap_with_spin_orbit_eV": 0.0, "states_at_fermi_level_with_spin_orbit_per_eV_per_atom": 0.24, "dimensions_of_bonding": 3, "is_polar": false, "nearest_neighbours_Å": {"Mn–Pt": 2.67, "Pt–Cu": 2.69}, "neighbours": {"Mn1": "8 Pt at 2.70 Å and 4 Mn at 2.83 Å [cuboctahedron]", "Mn2": "8 Pt (2 at 2.67, 4 at 2.70 and 2 at 2.73 Å), 2 Cu at 2.78 Å and 2 Mn at 2.83 Å [cuboctahedron]", "Pt1": "8 Mn (4 at 2.70 and 4 at 2.73 Å) and 4 Pt at 2.81 Å [cuboctahedron]", "Pt2": "4 Mn at 2.67 Å, 4 Cu at 2.70 Å and 4 Pt at 2.80 Å [cuboctahedron]", "Pt3": "2 Cu at 2.69 Å, 6 Mn at 2.70 Å and 4 Pt (2 at 2.80 and 2 at 2.81 Å) [cuboctahedron]", "Cu": "8 Pt (4 at 2.69 and 4 at 2.70 Å) and 4 Mn at 2.78 Å [cuboctahedron]"}, "shortest_distances_of_other_pairs_Å": {"Cu–Cu": 3.66}, "lowest_mixture_of_other_formulas": [{"formula": "MnPt", "space_group": "P4/mmm", "share_of_atoms": 0.5, "formation_energy_eV_per_atom": -0.76, "structure_is_from": "the Materials Project"}, {"formula": "MnPt2Cu", "space_group": "P4/mmm", "share_of_atoms": 0.5, "formation_energy_eV_per_atom": -0.491, "structure_is_from": "OQMD"}], "energy_above_that_mixture_meV_per_atom": -9}, "run_times": {"relaxation_and_ground_state": ["The learned potential PET-OMat, first guess at the structure, which DFT may not use (8 atoms): 8 s on 4 vCPUs (Intel Xeon).", "Our DFT code, r²SCAN single point, 8 runs (8 atoms, spin-polarised): from 15 s (80 k-points) to 35 s (360 k-points, light settings) on 4 vCPUs (AMD EPYC), summing to 3.5 min.", "Our DFT code, r²SCAN single point, 21 runs (spin-polarised): from 11 s (8 atoms, 770 k-points) to 27 s (16 atoms, 192 k-points, light settings) on 16 vCPUs (AMD EPYC), summing to 5.9 min.", "Our DFT code, r²SCAN relaxation, 3 runs (8 atoms, spin-polarised): from 14 s (336 k-points, 6 steps) to 56 s (770 k-points, 5 steps) on 16 vCPUs (AMD EPYC), summing to 86 s.", "Our DFT code, r²SCAN single point with band energies (8 atoms, 770 k-points, bands at 324 k-points, spin-polarised): 21 s on 16 vCPUs (AMD EPYC).", "Our DFT code, r²SCAN single point with density of states (8 atoms, 160 k-points, 1,280-point k-mesh for the density of states, spin-polarised): 16 s on 16 vCPUs (AMD EPYC).", "Our DFT code, r²SCAN+SOC single point with density of states (8 atoms, 160 k-points, 1,280-point k-mesh for the density of states): 39 s on 16 vCPUs (AMD EPYC).", "Together these used 2.5 vCPU-hours."]}}